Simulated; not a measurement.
{"formula": "Ca2SiB2O7", "space_group": "P-42_1m", "property": "second-order optical susceptibility", "method": {"name": "r²SCAN perturbation theory to third order, for the electrons at low frequency with the ions held", "program": "The DFT code, with our own scripts for the figures over directions", "known_error": "In our tests on 17 crystals with gaps over 1.5 eV in r²SCAN, a main entry was typically 15% from the one measured with infrared light and at worst 3 times it, in NaNO₂, and small entries were far rougher."}, "notes": ["The response has local fields but no excitons, and keeps r²SCAN's own gap, which is about 6.6 eV on its k-mesh, though a mesh can miss the band edges.", "d is half of χ⁽²⁾, in Voigt's notation with x, y and z along a, b and c. Symmetry, and Kleinman's at low frequency, gives the entries that aren't listed, and all change sign in the inverted crystal.", "A powder's d is Kurtz and Perry's root mean square over orientations, which ignores phase matching. The largest d is a size, without its sign.", "Miller's ratio is the powder's d over the cube of the mean linear susceptibility.", "The remaining notes are on the crystal's structure and ground state.", "The gap in r²SCAN is typically 20 to 30% too narrow, by our tests."], "structure": {"cell": {"a": 7.103, "c": 4.806}, "sites": [["Ca", "4e", 0.1604, 0.6604, 0.4895], ["Si", "2a", 0, 0, 0], ["B", "4e", 0.3671, 0.8671, 0.0381], ["O", "2c", 0, 0.5, 0.8413], ["O", "4e", 0.3559, 0.8559, 0.7513], ["O", "8f", 0.0788, 0.1763, 0.813]], "relaxed_in": "r²SCAN", "starting_structure": "a measured one from the Crystallography Open Database"}, "values": {"powder_d_pm_per_V": 0.19, "largest_d_with_pump_and_harmonic_polarised_alike_pm_per_V": 0.26, "light_polarised_for_that_d": "at θ = 55° from z and φ = 45° from x", "d_pm_per_V": {"d14": 0.22}, "refractive_indices_for_light_polarised": {"across c": 1.731, "along c": 1.728}, "miller_ratio_pm_per_V": 0.024}, "ground_state": {"method": "r²SCAN", "program": "dft", "energy_above_hull_meV_per_atom": 0, "magnetic_order": "none"}, "run_times": {"this_property": ["r²SCAN DFPT Raman tensors and χ⁽²⁾ with their ground state (24 atoms, 36 k-points, further k-points of its own for the field's response): 45 s on 16 vCPUs (AMD EPYC)."]}}